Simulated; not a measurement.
{"formula": "TlSrMoF6", "space_group": "P-31c", "property": "orbital make-up of the electronic states", "method": {"name": "r²SCAN+U (U = 2.7 eV on Mo), with Löwdin's projections of the states", "program": "our DFT code", "known_error": "In our tests on eleven compounds of Cr to Ni, VASP's U, which acts on other orbitals than our DFT code's, gave the d states 1 to 9 points more of the valence edge, in one made the lowest empty state another band's, and moved the d states' centre up by up to 0.4 eV and the anion's p down by up to 0.6 in the five where those were compared, while another choice of orbitals often changes a share by 10 to 60% of itself."}, "notes": ["Our DFT code projects the states on free atoms' orbitals, made orthogonal by Löwdin's method, and our own script averages over energy, so counts and shares are approximate.", "A shell's centre is the mean energy of the middle 80% of its filled states, over all its element's atoms, and its marks are the means around their 10% and 90% points. Its count includes its share of the bonds, so a formally empty shell has one too.", "What a shell has below the lowest energy that is counted, as in the 2s bands of N, O and F, is left out, so its count can be short.", "Energies are from the valence-band top, and states are counted down to −12 eV, or −17 for Tl 6s. A shell may have gaps between its marks, so its centre is a mean and needn't be a level. Weight in a distant band can pull a mark far out, and the centre too.", "The U lowers the filled states of the shell that it acts on and raises the empty ones, so these figures depend on its size.", "The shares of the highest filled and the lowest empty state are means over any states that are degenerate with them. Those within 0.3 eV can differ, since a flatter band nearby can outweigh that state.", "The rest of the states lies in shells that aren't named, such as most elements' outer s, or in no orbital, as between the atoms. Most metals' empty p shells aren't projected on, so their neighbours' counts and shares take in part of that weight.", "The empty d shell of Sr is projected on for the shares, and not for the counts.", "The d shell of Sr is wide enough to take in part of the neighbours' states, so its weight in the filled states can be too high.", "These states are calculated without spin–orbit coupling, which would split Tl 6p.", "The remaining notes are on the crystal's structure and ground state.", "The gap in r²SCAN+U may be too narrow, but a U on Mo or W can also open a gap in a crystal that is really a metal.", "r²SCAN+U can choose the wrong magnetic order, or give one to a crystal that really has none."], "caution": "The crystal's structure or ground state is in some doubt; see the notes after the results.", "structure": {"cell": {"a": 6.209, "c": 10.471}, "sites": [["Tl", "2b", 0, 0, 0], ["Sr", "2c", "1/3", "2/3", 0.25], ["Mo", "2d", "2/3", "1/3", 0.25], ["F", "12i", 0.0422, 0.3916, 0.6453]], "relaxed_in": "r²SCAN+U (U = 2.7 eV on Mo)", "starting_structure": "a calculated one from the Alexandria database"}, "values": {"filled_shells": {"Tl 6s": {"electrons_per_atom": 1.9, "centre_eV": -3.01, "lower_mark_eV": -5.9, "upper_mark_eV": -1.7}, "Tl 6p": {"electrons_per_atom": 0.3, "centre_eV": -4.51, "lower_mark_eV": -5.5, "upper_mark_eV": -2.6}, "Mo 4d": {"electrons_per_atom": 3.9, "centre_eV": -2.45, "lower_mark_eV": -5.6, "upper_mark_eV": -0.1}, "F 2p": {"electrons_per_atom": 5.7, "centre_eV": -4.24, "lower_mark_eV": -5.4, "upper_mark_eV": -3.2}}, "shares_within_0.3_eV_of_the_valence_band_top_percent": {"Mo 4d": 68, "F 2p": 29, "Tl 6p": 1, "Tl 6s": 1, "the rest": 2}, "shares_within_0.3_eV_of_the_conduction_band_bottom_percent": {"Tl 6p": 59, "Mo 4d": 10, "Sr 4d": 5, "F 2p": 4, "the rest": 22}, "shares_of_the_highest_filled_state_percent": {"Mo 4d": 61, "F 2p": 32, "Tl 6s": 6, "Sr 4d": 1, "the rest": 1}, "shares_of_the_lowest_empty_state_percent": {"Tl 6p": 68, "F 2p": 5, "Sr 4d": 3, "the rest": 24}, "other_spins_edge_below_the_valence_band_top_eV": 1.51, "other_spins_edge_above_the_conduction_band_bottom_eV": 0.08, "top_and_bottom_have_opposite_spins": false}, "ground_state": {"method": "r²SCAN+U", "program": "our DFT code", "energy_above_hull_meV_per_atom": 66, "magnetic_order": "ferromagnetic", "kind_of_order_is_decided_in_this_method": false}, "notes_on_the_results": {"notes": ["The remaining notes are on the crystal's structure and ground state.", "The magnetic order is undecided, since the lowest states are too close to rank with confidence.", "The gap depends on the order: in r²SCAN+U and on the same k-points, another state, with opposed spins and no net moment, has a gap that is 0.16 eV wider."]}, "run_times": {"this_property": ["Our DFT code, r²SCAN+U single point with density of states, 2 runs (18 atoms, 75 k-points, 726-point k-mesh for the density of states, spin-polarised): 66 to 70 s each on 16 vCPUs (Intel Xeon).", "Of these, the runs added for the analysis of the shells (methods run: r²SCAN+U) used 19 vCPU-minutes.", "Of these, the runs added for the analysis of the band edges (methods run: r²SCAN+U) used 18 vCPU-minutes.", "A calculation may also rest on runs that weren't added for it."]}}